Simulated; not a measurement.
{"formula": "CaAu2Zn3", "space_group": "C2/m", "property": "electric field gradients and quadrupole couplings", "method": {"name": "r²SCAN", "program": "dft", "known_error": "These runs use's own PAW data, which differ from the ground state's."}, "notes": ["The gradients are for atoms at rest. Vzz is the tensor's principal value of largest size. A coupling is the size of eQVzz/h, for the isotope's tabulated quadrupole moment Q (Stone, IAEA, INDC(NDS)-0833, 2021). A site's number counts its element's sites in the structure's order.", "Spin–orbit coupling is left out, which can move the gradients at and beside Au. In our tests it moved some heavy elements' by next to nothing, and Bi's in Bi₂Se₃ by over half."], "caution": "Some of these results are doubtful; see the notes after them.", "structure": {"cell": {"a": 15.201, "b": 4.297, "c": 8.083, "beta": 117.54}, "sites": [["Ca", "4i", 0.147, 0, 0.0744], ["Au", "4i", 0.1911, 0, 0.6774], ["Au", "4i", 0.4807, 0, 0.8211], ["Zn", "4i", 0.0192, 0, 0.3589], ["Zn", "4i", 0.3106, 0, 0.5306], ["Zn", "4i", 0.3978, 0, 0.3131]], "relaxed_in": "r²SCAN", "starting_structure": "a calculated one from the Alexandria database"}, "values": {"sites": {"Ca": {"Vzz_1e21_V_per_m2": 1.99, "asymmetry": 0.46, "isotope": "43Ca", "quadrupole_coupling_size_MHz": 1.96, "highest_NQR_line_MHz": 0.411}, "Au1": {"Vzz_1e21_V_per_m2": 18.0, "asymmetry": 0.41, "Vzz_axis": "at 86° to its shortest bond (to Zn)", "isotope": "197Au", "quadrupole_coupling_size_MHz": 238, "highest_NQR_line_MHz": 122}, "Au2": {"Vzz_1e21_V_per_m2": -19.8, "asymmetry": 0.66, "Vzz_axis": "along c (towards a neighbouring Au)", "isotope": "197Au", "quadrupole_coupling_size_MHz": 262, "highest_NQR_line_MHz": 140}, "Zn1": {"Vzz_1e21_V_per_m2": -2.78, "asymmetry": 0.99, "isotope": "67Zn", "quadrupole_coupling_size_MHz": 8.19, "highest_NQR_line_MHz": 2.17}, "Zn2": {"Vzz_1e21_V_per_m2": -2.81, "asymmetry": 0.3, "isotope": "67Zn", "quadrupole_coupling_size_MHz": 8.28, "highest_NQR_line_MHz": 2.44}, "Zn3": {"Vzz_1e21_V_per_m2": 8.45, "asymmetry": 0.11, "isotope": "67Zn", "quadrupole_coupling_size_MHz": 24.9, "highest_NQR_line_MHz": 7.46}}}, "ground_state": {"method": "r²SCAN", "program": "dft", "energy_above_hull_meV_per_atom": 61, "magnetic_order": "none"}, "notes_on_the_results": {"notes": ["By Löwdin's projections in the DFT code, Au1's d orbitals hold 9.75 electrons, and dxy + dx²−y² − (dxz + dyz)/2 − dz² is −0.03, with z along the axis of Vzz; Au2's d orbitals hold 9.75 electrons, and dxy + dx²−y² − (dxz + dyz)/2 − dz² is +0.01, with z along the axis of Vzz. These counts move charge from anions to cations, so they compare only between sites with like neighbours, and to about 0.03 electron. A positive imbalance makes Vzz more positive, but uneven p orbitals, which aren't counted, often outweigh it.", "The gradient at Au1 and Au2 is less sure than the known error says. Those of linear gold(I) were 11 to 38% too small, and those of square-planar gold(III) up to 1.9 mm/s off, most of all where the measured one is near zero.", "At Ca, Zn1, Zn2 and Zn3, a coarser mesh of k-points may change the gradient by up to a quarter, or by 0.04 × 10²¹ V/m² where it is small.", "Where the asymmetry is near 1, Vzz's sign and axis say little.", "The remaining notes are on the crystal's structure and ground state.", "Another structure of this formula, one from Alexandria in space group P6/mmm, lies 56 meV per atom below the crystal."]}, "run_times": {"this_property": ["r²SCAN single point with electric field gradients (12 atoms, 864 k-points): 20 s on 16 vCPUs (Intel Xeon).", "r²SCAN single point with electric field gradients on a coarser k-mesh as a check (12 atoms, 384 k-points): 29 s on 4 vCPUs (Intel Xeon).", "r²SCAN single point (12 atoms, 384 k-points): 28 s on 16 vCPUs (Intel Xeon).", "Together these used 15 vCPU-minutes."]}}